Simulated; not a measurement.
{"formula": "Pt2AuIn2", "space_group": "Immm", "property": "Mössbauer parameters", "of": {"nucleus": "197Au"}, "method": {"name": "r²SCAN", "program": "dft", "known_error": "Those of linear gold(I) were 11 to 38% too small, and those of square-planar gold(III) up to 1.9 mm/s off, most of all where the measured one is near zero."}, "notes": ["Spin–orbit coupling is left out, which can move the gradients at and beside Pt, Au and In. In our tests it moved some heavy elements' by next to nothing, and Bi's in Bi₂Se₃ by over half."], "structure": {"cell": {"a": 3.942, "b": 6.533, "c": 7.289}, "sites": [["Pt", "4g", 0, 0.292, 0], ["Au", "2b", 0, 0.5, 0.5], ["In", "4i", 0, 0, 0.2889]], "relaxed_in": "r²SCAN", "starting_structure": "a calculated one from the Alexandria database"}, "values": {"sites": {"Au": {"isomer_shift_mm_per_s": null, "quadrupole_splitting_mm_per_s": 2.89, "Vzz_1e21_V_per_m2": 27.0, "asymmetry": 0.22, "Vzz_axis": "along c"}}}, "ground_state": {"method": "r²SCAN", "program": "dft", "energy_above_hull_meV_per_atom": 104, "magnetic_order": "none"}, "notes_on_the_results": {"notes": ["The parameters are for atoms at rest. Velocities are for the γ ray of 77.3 keV. The splitting has the sign of eQVzz, for the ground level's tabulated quadrupole moment Q of +547 mb (Stone, IAEA, INDC(NDS)-0833, 2021).", "At Au the isomer shift comes out as +1.76 mm/s.", "By Löwdin's projections in the DFT code, Au's d orbitals hold 9.66 electrons, and dxy + dx²−y² − (dxz + dyz)/2 − dz² is −0.03, with z along the axis of Vzz. These counts move charge from anions to cations, so they compare only between sites with like neighbours, and to about 0.03 electron. A positive imbalance makes Vzz more positive, but uneven p orbitals, which aren't counted, often outweigh it.", "The isomer shift is against a source in Pt, from the density at the nucleus by a straight line that is fitted to the measured shifts of 12 sites. It misses those by nearly a fifth of their range, so the shift isn't given as a value."]}, "run_times": {"this_property": ["r²SCAN single point with electric field gradients (5 atoms, 4,608 k-points): 40 s on 4 vCPUs (Intel Xeon).", "r²SCAN single point with electric field gradients on a coarser k-mesh as a check (5 atoms, 2,304 k-points): 33 s on 4 vCPUs (Intel Xeon).", "r²SCAN single point (5 atoms, 1,215 k-points): 47 s on 4 vCPUs (Intel Xeon).", "Together these used 8.0 vCPU-minutes."]}}